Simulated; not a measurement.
{"title": "SiHCl₃(g) → SiCl₃* + H*, at the two atoms of one dimer (bare Ge and bare Ge) on Ge(001)-2×1", "sort": "dissociative adsorption", "process": "epitaxy on Ge from the vapour, or its doping, pretreatment or contamination", "equation": "SiHCl₃(g) → SiCl₃* + H*", "surface": "Ge(001)-2×1: rows of dimers, eight to a cell. It is clean. The site is the two atoms of one dimer (Ge and Ge), which are bare. In the equation, * marks a group on the surface.", "molecules": ["trichlorosilane"], "series": [{"series": "dissociative adsorption, as the reaction changes (crystal: Ge; face: (001)-2×1; cover of the other sites: none; at the two atoms of one dimer (bare Ge and bare Ge))", "what_changes": "the reaction", "here": "SiHCl₃(g) → SiCl₃* + H*"}, {"series": "dissociative adsorption, as the crystal changes (reaction: SiHCl₃(g) → SiCl₃* + H*; face: (001)-2×1; cover of the other sites: none; site: the two atoms of one dimer)", "what_changes": "the crystal", "here": "Ge, at the two atoms of one dimer (bare Ge and bare Ge)"}, {"series": "dissociative adsorption, as the face changes (reaction: SiHCl₃(g) → SiCl₃* + H*; crystal: Ge; cover of the other sites: none)", "what_changes": "the face", "here": "(001)-2×1, at the two atoms of one dimer (bare Ge and bare Ge)"}, {"series": "dissociative adsorption, as the cover of the other sites changes (reaction: SiHCl₃(g) → SiCl₃* + H*; crystal: Ge; face: (001)-2×1; at the two atoms of one dimer (bare Ge and bare Ge))", "what_changes": "the cover of the other sites", "here": "none"}, {"series": "dissociative adsorption, as the site changes (reaction: SiHCl₃(g) → SiCl₃* + H*; crystal: Ge; face: (001)-2×1; cover of the other sites: none)", "what_changes": "the site", "here": "at the two atoms of one dimer (bare Ge and bare Ge)"}, {"series": "dissociative adsorption, as the site's atoms change (reaction: SiHCl₃(g) → SiCl₃* + H*; crystal: Ge; face: (001)-2×1; cover of the other sites: none; site: the two atoms of one dimer)", "what_changes": "the site's atoms", "here": "at the two atoms of one dimer (bare Ge and bare Ge)"}], "method": {"slab": "The slab has 7 atomic layers, and was built at the bulk's r²SCAN+rVV10 lattice constants. Its lowest two layers are held, as is the underside's ending of H. The top's reconstruction and cover were chosen, and weren't tested against others. For this record DFT relaxed all but the 64 held atoms of the slab's 144 (Ge₁₁₂H₃₂), in a periodic cell of 16.00 by 16.00 Å at 90° (2.56 nm²) that is 27.5 Å high.", "dft": "Plane-wave PAW DFT in our DFT code, with a cutoff of 510 eV (around which the plane waves fade out), the single k-point (0.25, 0.25), Gaussian smearing of 0.02 eV and a dipole correction. Each gas is one molecule in a box, at the same cutoff. Structures were converged on r²SCAN+rVV10's own forces, to 0.03 eV/Å unless a doubt says otherwise, by our optimiser, in which a learned potential only chooses the next point. Each energy is then a single point with a search for lower electronic states, magnetic ones included. The values in HSE06-D3(BJ), rev-vdW-DF2 and RPBE are such single points on r²SCAN+rVV10's structures, and not those methods' own minima or saddles. RPBE has no dispersion term, so can put a state that dispersion binds, as it does a large adsorbed molecule, far too high.", "search": "Paths were searched with the potential PET-MAD (PET-MAD-S 1.6, learned from r²SCAN without spin), with D3(BJ) added. From 2 choices of reacting atoms it relaxed 197 poses with the bonds half made, tried to climb from 12 of them to saddles, and drove the bonds from 20 other starts, and found 19 paths, repeats included. Some of those tries were on this slab with its other bare atoms of group IV capped by H, since the potential can let them catch the fragments. A saddle from there was only a first guess on the bare slab. 3 of the lowest paths were then tried in DFT. The record gives one that runs downhill from the gas if there is one, and otherwise the lowest, preferring those without side reactions. Each saddle has a negative curvature in DFT, and was followed down on both sides. A lower path, or another reaction altogether, may exist. Any barrier between the gas and the path's start wasn't searched for in DFT.", "zero_point_terms": "They are harmonic, from the vibrations of 11 atoms at and around the reacting bonds, with all the others held. Each is for r²SCAN+rVV10's own states, and needn't suit a method whose value is between others.", "warnings": "The optimiser's points go through the program's interface for dynamics, which can warn of a trajectory's energy whenever the search jumps to an unrelated structure. A real change of electronic state at a given structure shows against its single point, and is then listed as a doubt."}, "known_errors": ["This sort of step missed our check against measurements. Against 3 measured activation energies of hydrides' and HCl's sticking on Si(001) and Ge(001), with zero-point terms added and the lowest of our mechanisms for each, r²SCAN+rVV10 was off by 0.33 eV on average (98% of their mean size), and too low in each. On the same structures the error was 0.26 eV (77%) in HSE06-D3(BJ), 0.21 eV (62%) in rev-vdW-DF2, 0.19 eV (57%) in RPBE. An apparent activation energy of sticking is only a rough measure of the saddle's energy from the gas.", "In 94 random steps of this kind, a second search with two to four times the tries found a path more than 0.1 eV lower, or one with no barrier, in 6, where barriers averaged 1.0 eV. Six slower ones hadn't ended, and neither search can find a mechanism that wasn't among its routes.", "On our structures, mostly of non-metals, VASP's single points repeated 133 of r²SCAN+rVV10's barriers to 0.008 eV on average (1% of their mean size), and 159 reaction energies to 0.012 eV (1%). A finer k-mesh moved such values by under 0.01 eV on average (under 1%), and by 0.17 eV at most.", "Energies are electronic ones, extrapolated to no smearing, with no zero-point, thermal or entropy terms and no spin–orbit coupling. They hold for this slab and coverage, and the slab's size wasn't varied for this case."], "reacting_bonds": {"site_and_mechanism": "SiCl₃ goes to a surface Ge atom and H to the other", "bonds_to_form": ["Si145–Ge12", "H149–Ge11"], "bonds_to_break": ["Si145–H149"]}, "outcome": "One saddle was found on the path.", "values": [{"quantity": "barrier", "definition": "The energy of the saddle less that of the adsorbed complex. The path itself starts 0.16 eV above the latter, and no barrier between those two was calculated.", "eV": {"r²SCAN+rVV10": 0.58, "HSE06-D3(BJ)": 0.68, "rev-vdW-DF2": 0.59, "RPBE": 0.4}, "agreement": "The slab's 3 methods with dispersion span 0.10 eV, or 17% of r²SCAN+rVV10's value.", "zero_point_term_to_add_eV": {"r²SCAN+rVV10": -0.05}}, {"quantity": "saddle's energy from the gas", "definition": "The energy of the saddle less that of the reactants apart. It's negative where the saddle lies below the gas's level.", "eV": {"r²SCAN+rVV10": 0.1, "HSE06-D3(BJ)": 0.0, "rev-vdW-DF2": 0.18, "RPBE": 0.79}, "agreement": "The slab's 3 methods with dispersion span 0.18 eV. RPBE, without dispersion, has the same sign as r²SCAN+rVV10.", "zero_point_term_to_add_eV": {"r²SCAN+rVV10": -0.04}}, {"quantity": "reverse barrier", "definition": "The energy of the saddle less that of the path's end.", "eV": {"r²SCAN+rVV10": 1.87, "HSE06-D3(BJ)": 1.94, "rev-vdW-DF2": 1.6, "RPBE": 1.51}, "agreement": "The slab's 3 methods with dispersion span 0.34 eV, or 18% of r²SCAN+rVV10's value.", "zero_point_term_to_add_eV": {"r²SCAN+rVV10": -0.03}}, {"quantity": "largest rise", "definition": "Each method's own largest rise from one state to a later one, between the reactants and the products, among the states that it calculated. In r²SCAN+rVV10 it's from the adsorbed complex to the saddle.", "eV": {"r²SCAN+rVV10": 0.58, "HSE06-D3(BJ)": 0.68, "rev-vdW-DF2": 0.59, "RPBE": 0.79}, "agreement": "The slab's 3 methods with dispersion span 0.10 eV, or 17% of r²SCAN+rVV10's value.", "zero_point_term_to_add_eV": {"r²SCAN+rVV10": -0.05}}, {"quantity": "adsorption energy", "definition": "The energy of the adsorbed complex less that of the reactants apart. It's negative where the gas binds, before it reacts. Only places near the reacting sites were searched.", "eV": {"r²SCAN+rVV10": -0.48, "HSE06-D3(BJ)": -0.67, "rev-vdW-DF2": -0.41, "RPBE": 0.38}, "agreement": "The slab's 3 methods with dispersion agree on the sign, and span 0.26 eV, or 54% of r²SCAN+rVV10's value. RPBE, without dispersion, has the opposite sign to r²SCAN+rVV10.", "zero_point_term_to_add_eV": {"r²SCAN+rVV10": 0.01}}, {"quantity": "reaction energy", "definition": "The energy of the path's end less that of the reactants apart. It's negative where the step releases energy. The product is the minimum in which this path ends, and may not be the lowest.", "eV": {"r²SCAN+rVV10": -1.76, "HSE06-D3(BJ)": -1.94, "rev-vdW-DF2": -1.42, "RPBE": -0.72}, "agreement": "The slab's 3 methods with dispersion agree on the sign, and span 0.52 eV, or 30% of r²SCAN+rVV10's value. RPBE, without dispersion, has the same sign as r²SCAN+rVV10.", "zero_point_term_to_add_eV": {"r²SCAN+rVV10": -0.01}}], "rate_constants": {"about": "log₁₀ of rates in s⁻¹ over one saddle at one site, by harmonic transition-state theory. Each takes its method's energies, and r²SCAN+rVV10's quantum vibrations of the atoms that the zero-point terms cover, with those under 50 cm⁻¹ raised to that. The spread is that of the methods with dispersion. It isn't the whole error, since tunnelling, other paths, anharmonic motion and the other atoms' entropy are left out. None is given where a barrier is too low for the theory, or from a molecule that the method binds by under 3kT. They haven't been checked against measurements, and aren't rates of growth or etching.", "tables": [{"of": "From the gas over the saddle. It's for a free site and an ideal gas at 1 Torr, and holds while adsorbed molecules mostly desorb again. None is given where they would mostly fill the site.", "rates": [{"celsius": 300, "log10_per_second": {"r²SCAN+rVV10": -0.2, "HSE06-D3(BJ)": 0.7, "rev-vdW-DF2": -0.9, "RPBE": -6.2}, "spread_in_decades": 1.6}, {"celsius": 400, "log10_per_second": {"r²SCAN+rVV10": 0.0, "HSE06-D3(BJ)": 0.8, "rev-vdW-DF2": -0.6, "RPBE": -5.1}, "spread_in_decades": 1.4}, {"celsius": 500, "log10_per_second": {"r²SCAN+rVV10": 0.2, "HSE06-D3(BJ)": 0.9, "rev-vdW-DF2": -0.3, "RPBE": -4.2}, "spread_in_decades": 1.2}]}, {"of": "From the adsorbed complex over the saddle. The molecule can desorb instead, so this doesn't rank gases by how readily they react.", "rates": [{"celsius": 300, "log10_per_second": {"r²SCAN+rVV10": 7.2, "HSE06-D3(BJ)": 6.4, "rev-vdW-DF2": 7.1, "RPBE": null}, "spread_in_decades": 0.8}, {"celsius": 400, "log10_per_second": {"r²SCAN+rVV10": 7.9, "HSE06-D3(BJ)": 7.2, "rev-vdW-DF2": 7.9, "RPBE": null}, "spread_in_decades": 0.7}, {"celsius": 500, "log10_per_second": {"r²SCAN+rVV10": 8.5, "HSE06-D3(BJ)": 7.8, "rev-vdW-DF2": 8.4, "RPBE": null}, "spread_in_decades": 0.7}]}, {"of": "Backwards from the path's end over the saddle.", "rates": [{"celsius": 300, "log10_per_second": {"r²SCAN+rVV10": -3.2, "HSE06-D3(BJ)": -3.8, "rev-vdW-DF2": -0.8, "RPBE": 0.0}, "spread_in_decades": 3.0}, {"celsius": 400, "log10_per_second": {"r²SCAN+rVV10": -0.7, "HSE06-D3(BJ)": -1.3, "rev-vdW-DF2": 1.3, "RPBE": 2.0}, "spread_in_decades": 2.6}, {"celsius": 500, "log10_per_second": {"r²SCAN+rVV10": 1.0, "HSE06-D3(BJ)": 0.5, "rev-vdW-DF2": 2.8, "RPBE": 3.4}, "spread_in_decades": 2.3}]}]}, "notes": ["HSE06-D3(BJ)'s values are less sure, since the program warned of the adsorbed complex (dispersion reference change)."], "states": {"about": "All of these are r²SCAN+rVV10's, unless a key names another method. An atom's number is its place in the cell, and a bonded neighbour is any atom within about 1.3 times the sum of the covalent radii, which at a saddle can be a mere contact. Energies count from the surface before the step, with any arriving gas far away. An imaginary wavenumber is from DFT's curvature along a direction that the optimiser's model gave, so its size is a lower limit. Stiff vibrations are the harmonic ones above 1300 cm⁻¹, of the atoms around the reacting bonds alone. Bader's charges are left out where their basins were doubtful, and on a slab with covalent bonds between like atoms, where their signs can mislead. Löwdin's are on another scale, and are too positive by the electrons that their orbitals miss, as their mean shows. A slab's gap and edges are those of the whole thin slab at its k-points, surface states and underside included, so they aren't the material's own. Those points omit Γ, so they can overstate even the slab's gap, and serve only to compare states. Where a molecule has no bound empty level, its LUMO is a state of its box. The dipole is the whole cell's, and is positive where its positive end is on top.", "in_order": [{"state": "the surface before the step", "is": "a minimum", "bonded_neighbours_Å": {"Ge11": "Ge27 2.44, Ge23 2.44, Ge12 2.53", "Ge12": "Ge24 2.53, Ge28 2.53, Ge11 2.53"}, "loewdin_charges_e": {"Ge11": 0.2, "Ge12": -0.09, "mean of all atoms": 0.03}, "gap_eV": {"r²SCAN+rVV10": 0.72, "HSE06-D3(BJ)": 1.07}, "band_edges_from_the_vacuum_eV": {"r²SCAN+rVV10": {"highest_filled": -5.14, "lowest_empty": -4.41}, "HSE06-D3(BJ)": {"highest_filled": -5.23, "lowest_empty": -4.15}}, "dipole_e_Å": -0.1}, {"state": "the arriving gas", "is": "a molecule of SiHCl₃", "lengths_Å": {"Si145–H149": 1.47}, "stiff_vibrations_per_cm": [2303], "bonded_neighbours_Å": {"Si145": "H149 1.47, Cl148 2.03, Cl146 2.03, Cl147 2.03", "H149": "Si145 1.47"}, "loewdin_charges_e": {"Si145": 1.09, "H149": -0.08, "mean of all atoms": 0.07}, "homo_lumo_gap_eV": {"r²SCAN+rVV10": 7.45, "HSE06-D3(BJ)": 8.21}}, {"state": "the adsorbed complex", "is": "a minimum off the path, the lowest that was found with the gas whole, which may lie at another site", "energy_eV": -0.48, "lengths_Å": {"Si145–H149": 1.47, "Cl147–Ge11": 2.94, "Si145–Ge10": 3.5}, "stiff_vibrations_per_cm": [2287], "bonded_neighbours_Å": {"Ge10": "Ge9 2.51, Ge22 2.52, Ge26 2.52", "Ge11": "Ge23 2.46, Ge27 2.46, Ge12 2.54", "Si145": "H149 1.47, Cl146 2.02, Cl148 2.03, Cl147 2.07", "Cl147": "Si145 2.07", "H149": "Si145 1.47"}, "loewdin_charges_e": {"Ge10": -0.13, "Ge11": 0.19, "Si145": 1.04, "Cl147": -0.16, "H149": -0.09, "mean of all atoms": 0.03}, "gap_eV": {"r²SCAN+rVV10": 0.74, "HSE06-D3(BJ)": 1.09}, "dipole_e_Å": -0.03}, {"state": "the path's start", "is": "a minimum", "energy_eV": -0.32, "lengths_Å": {"Si145–Ge12": 4.14, "H149–Ge11": 2.12, "Si145–H149": 1.5}}, {"state": "the saddle", "is": "a saddle", "energy_eV": 0.1, "lengths_Å": {"Si145–Ge12": 2.81, "H149–Ge11": 1.88, "Si145–H149": 1.58}, "angles_deg": {"H149–Si145–Ge12": 74, "Si145–H149–Ge11": 135}, "imaginary_wavenumber_per_cm": 94, "stiff_vibrations_per_cm": [1479], "bonded_neighbours_Å": {"Ge11": "H149 1.88, Ge27 2.45, Ge23 2.45, Ge12 2.53", "Ge12": "Ge24 2.49, Ge28 2.49, Ge11 2.53, Si145 2.81", "Si145": "H149 1.58, Cl147 2.06, Cl146 2.06, Cl148 2.08, Ge12 2.81", "H149": "Si145 1.58, Ge11 1.88"}, "loewdin_charges_e": {"Ge11": 0.18, "Ge12": -0.11, "Si145": 1.0, "H149": -0.1, "mean of all atoms": 0.03}, "gap_eV": {"r²SCAN+rVV10": 0.79, "HSE06-D3(BJ)": 1.14}, "dipole_e_Å": -0.43}, {"state": "the path's end", "is": "a minimum", "energy_eV": -1.76, "lengths_Å": {"Si145–Ge12": 2.37, "H149–Ge11": 1.54, "Si145–H149": 4.19}, "stiff_vibrations_per_cm": [2051], "bonded_neighbours_Å": {"Ge11": "H149 1.54, Ge27 2.46, Ge23 2.46, Ge12 2.51", "Ge12": "Si145 2.37, Ge28 2.45, Ge24 2.45, Ge11 2.51", "Si145": "Cl148 2.04, Cl146 2.06, Cl147 2.06, Ge12 2.37", "H149": "Ge11 1.54"}, "loewdin_charges_e": {"Ge11": 0.1, "Ge12": -0.05, "Si145": 0.93, "H149": -0.01, "mean of all atoms": 0.03}, "gap_eV": {"r²SCAN+rVV10": 0.76, "HSE06-D3(BJ)": 1.11}, "dipole_e_Å": -0.25}]}, "structures": {"about": "Positions in Å of the reacting groups and the atoms that hold them, with the vacuum along +z. The slab is periodic in its plane, so two bonded atoms may be printed a cell apart. The minima and saddles are r²SCAN+rVV10's.", "the path's start": "Ge11 8.98 8.00 14.94; Ge12 11.39 8.00 15.75; Ge23 8.10 5.86 14.11; Ge24 11.91 6.13 14.13; Ge27 8.09 10.14 14.12; Ge28 11.91 9.87 14.13; Si145 8.16 7.98 18.34; Cl146 9.15 9.66 18.90; Cl147 9.19 6.33 18.90; Cl148 6.29 7.96 19.09; H149 8.04 7.98 16.85", "the saddle": "Ge11 8.84 8.00 14.94; Ge12 11.30 8.00 15.54; Ge23 8.07 5.83 14.10; Ge24 11.93 6.07 14.10; Ge27 8.07 10.17 14.10; Ge28 11.93 9.93 14.10; Si145 9.88 8.00 17.96; Cl146 10.83 9.77 18.40; Cl147 10.84 6.23 18.40; Cl148 8.38 8.00 19.40; H149 8.80 8.00 16.82", "the path's end": "Ge11 8.68 8.00 15.30; Ge12 11.18 8.00 15.27; Ge23 8.12 5.91 14.12; Ge24 11.89 6.01 14.02; Ge27 8.12 10.09 14.12; Ge28 11.89 9.99 14.01; Si145 12.42 8.01 17.30; Cl146 13.58 9.70 17.43; Cl147 13.71 6.41 17.35; Cl148 11.24 7.93 18.96; H149 8.25 8.00 16.78"}, "run_times": ["relaxations with the learned potential PET-MAD and D3(BJ) (144 atoms): 27 s on 8 vCPUs (AMD EPYC).", "r²SCAN+rVV10 relaxation in our DFT code, with the learned potential PET-MAD choosing the steps, 5 runs (144 to 149 atoms): 70 to 746 s each on 16 vCPUs (AMD EPYC, Intel Xeon).", "r²SCAN+rVV10 single point in our DFT code, with a search for lower electronic states, 8 runs (144 to 149 atoms): 153 to 1,086 s each on 16 vCPUs (AMD EPYC, Intel Xeon).", "search for the step's paths with the learned potential PET-MAD and D3(BJ), 2 runs (149 to 163 atoms): 1,078 to 2,085 s each on 16 vCPUs (AMD EPYC).", "r²SCAN+rVV10 relaxation of a molecule in our DFT code, with the learned potential PET-MAD choosing the steps (5 atoms): 15 s on 8 vCPUs (AMD EPYC).", "r²SCAN+rVV10 single point of a molecule in our DFT code, with a search for lower electronic states (5 atoms): 18 s on 8 vCPUs (AMD EPYC).", "r²SCAN+rVV10 search for saddles and their ends in our DFT code, with the learned potential PET-MAD choosing the steps (149 atoms): 2,565 s on 16 vCPUs (AMD EPYC).", "rev-vdW-DF2 single point of a molecule in our DFT code, with a search for lower electronic states (5 atoms): 12 s on 8 vCPUs (AMD EPYC).", "RPBE single point of a molecule in our DFT code, with a search for lower electronic states (5 atoms): 7 s on 8 vCPUs (AMD EPYC).", "HSE06-D3(BJ) single point of a molecule in our DFT code, with a search for lower electronic states (5 atoms): 16 s on 8 vCPUs (AMD EPYC).", "rev-vdW-DF2 single point in our DFT code, with a search for lower electronic states (144 atoms): 159 s on 16 vCPUs (AMD EPYC).", "RPBE single point in our DFT code, with a search for lower electronic states (144 atoms): 130 s on 16 vCPUs (AMD EPYC).", "HSE06-D3(BJ) single point in our DFT code, with a search for lower electronic states (144 atoms): 44 s on one H200.", "rev-vdW-DF2 single points on 3 structures in our DFT code, with a search for lower electronic states (149 atoms): 1,511 s on 16 vCPUs (Intel Xeon).", "RPBE single points on 3 structures in our DFT code, with a search for lower electronic states (149 atoms): 618 s on 16 vCPUs (Intel Xeon).", "a run of our DFT code that needed more memory (149 atoms): 1,030 s on 16 vCPUs (AMD EPYC).", "HSE06-D3(BJ) single points on 3 structures in our DFT code, with a search for lower electronic states (149 atoms): 118 s on one H100.", "r²SCAN+rVV10 force constants by finite differences in our DFT code, 4 runs (144 to 149 atoms): 1,263 to 6,523 s each on 16 vCPUs (AMD EPYC, Intel Xeon).", "r²SCAN+rVV10 force constants by finite differences in our DFT code (5 atoms): 65 s on 8 vCPUs (AMD EPYC)."]}